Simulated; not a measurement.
{"material": "V₂AlC on H-terminated diamond(001)", "family": "contacts to diamond", "design": {"semiconductor": "diamond", "face": "(001)", "contact": "V2AlC", "termination": "H"}, "name": "V₂AlC on H-terminated diamond(001)", "semiconductor": "diamond", "semiconductor_face": "(001)", "contact": "V2AlC", "contact_structure": "MAX phase", "contact_space_group": "P6_3/mmc", "spin": "none, so any magnetic order is left out", "terminating_element": "H", "segregated_element": null, "method": "Periodic cells of alternating semiconductor and contact, each with two interfaces and its own orientation of the contact, which takes the strain. The learned potential PET-MAD chose each cell's endings and arrangement. Our DFT code then relaxed all but the semiconductor's middle in r²SCAN (PAW, 480 eV). A barrier joins r²SCAN's Fermi level to the bulk's HSE06 band edges through the electrostatic potential in that middle, with spin–orbit coupling in the valence edge. It and the interface energy are means of the cell's two interfaces. The interface energy is against the bulk semiconductor and the strained contact, whose strain energy is the learned potential's, at the chemical potentials given, which are in the middle of any range that is left free, and against the pure element for any added atoms. That with no reservoir has each cell at the potentials that favour it least, of those that the two crystals allow. A relaxation has settled once its forces are under 0.12 eV/Å and the next step promises under 0.03 eV, or once they are under 0.35 eV/Å and two steps have gained under 0.03 eV.", "check_against_measurements": {"summary": "This method failed its comparison with measurements on such contacts. Against published hole barriers of 38 contacts on bare or terminated diamond, it was 0.62 eV off (root mean square), and 0.31 eV too high on average. The difference between two contacts or terminations was 0.66 eV off, which ties with the 0.67 eV of predicting none. Compounds and interface energies are unchecked. That comparison came before terminated faces were made to keep their order, and a rerun of most of those cases was no better. The calculated gap is 5.30 eV, against a measured 5.47 (as quoted by Baumann and Nemanich, Journal of Applied Physics 83, 2072, 1998). So these values are this method's, and aren't known to be a real contact's.", "properties": {}}, "notes": ["with one cell, the barrier is that of the arrangement found, and another search could give a different one", "every interface is clean and at 0 K; the search lets the outer 3 to 4 Å of each crystal mix, which for a reactive metal can take up most or all of the contact, as that may be only 11 Å thick", "the search is short and can miss the lowest arrangement, and the barriers have no image lowering or band bending", "the k-mesh is shifted to leave out the zone's centre, so states at a band's very edge aren't sampled; a negative barrier means that the Fermi level lies in the band, and its size is rough", "VASP supplied the band edges' small steps from the k-mesh to the true extrema, and the spin–orbit shift", "each face has one terminating atom for each of its outer atoms, and the search favoured arrangements that keep that layer on it under the contact"], "caution": "Some of these results are doubtful; see the notes after them.", "electron_barrier_eV": 4.87, "hole_barrier_eV": 0.43, "hse06_band_gap_eV": 5.3, "interface_energy_J_per_m2": 2.31, "interface_energy_with_no_reservoir_J_per_m2": 3.68, "values_are": "means over the cells", "cells_without_a_result": 0, "barrier_standard_error_eV": 0.14, "barrier_standard_error_is": "from the 0.14 eV by which such a contact's cells usually scatter", "chemical_potentials_against_the_elements_eV": {"C": 0.0, "V": -0.62, "Al": -1.24}, "cells": [{"contact_face": "(0001)", "contact_strains_percent": [0.8, -0.2], "area_angstrom2": 50.7, "formula": "C181H16Al14V42", "electron_barrier_eV": 4.87, "hole_barrier_eV": 0.43, "interface_energy_J_per_m2": 2.31, "rough_electron_barriers_at_the_semiconductors_upper_and_lower_faces_from_the_field_in_its_middle_eV": [4.82, 4.93], "k_mesh": [6, 4, 1], "largest_force_eV_per_angstrom": 0.202, "relaxation_settled": true, "thickest_mixed_layer_angstrom": 0.0, "contact_atoms": 77, "contact_atoms_over_3.6_angstrom_from_the_semiconductors": 77, "structure_from_the_learned_potential": {"lattice_angstrom": [[-5.035, 0.0, 0.0], [-2.518, -10.071, 0.0], [0.869, 4.159, 39.783]], "species": ["V", "V", "V", "V", "V", "V", "V", "C", "C", "C", "C", "C", "C", "C", "V", "V", "V", "V", "V", "V", "V", "H", "H", "H", "H", "H", "H", "H", "H", "C", "C", "C", "C", "C", "C", "C", "C", "C", "C", "C", "C", "C", "C", "C", "C", "C", "C", "C", "C", "C", "C", "C", "C", "C", "C", "C", "C", "C", "C", "C", "C", "C", "C", "C", "C", "C", "C", "C", "C", "C", "C", "C", "C", "C", "C", "C", "C", "C", "C", "C", "C", "C", "C", "C", "C", "C", "C", "C", "C", "C", "C", "C", "C", "C", "C", "C", "C", "C", "C", "C", "C", "C", "C", "C", "C", "C", "C", "C", "C", "C", "C", "C", "C", "C", "C", "C", "C", "C", "C", "C", "C", "C", "C", "C", "C", "C", "C", "C", "C", "C", "C", "C", "C", "C", "C", "C", "C", "C", "C", "C", "C", "C", "C", "C", "C", "C", "C", "C", "C", "C", "C", "C", "C", "C", "C", "C", "C", "C", "C", "C", "C", "C", "C", "C", "C", "C", "C", "C", "C", "C", "C", "C", "C", "C", "C", "C", "C", "C", "C", "C", "C", "C", "C", "C", "C", "C", "C", "C", "C", "H", "H", "H", "H", "H", "H", "H", "H", "V", "V", "V", "V", "V", "V", "V", "C", "C", "C", "C", "C", "C", "C", "V", "V", "V", "V", "V", "V", "V", "Al", "Al", "Al", "Al", "Al", "Al", "Al", "V", "V", "V", "V", "V", "V", "V", "C", "C", "C", "C", "C", "C", "C", "V", "V", "V", "V", "V", "V", "V", "Al", "Al", "Al", "Al", "Al", "Al", "Al"], "cartesian_positions_angstrom": [[-2.116, -6.303, -14.012], [-4.63, -4.865, -14.011], [-4.63, -7.742, -14.011], [-2.114, -0.548, -14.011], [-2.113, -3.426, -14.01], [-4.631, -1.988, -14.011], [-7.149, -9.181, -14.01], [-5.472, -6.303, -12.886], [-5.471, -3.428, -12.88], [-2.956, -4.864, -12.878], [-5.471, -9.179, -12.88], [-2.956, -1.988, -12.88], [-0.438, -0.548, -12.881], [-2.955, -7.743, -12.878], [-1.275, -4.87, -11.8], [-6.31, -7.734, -11.8], [-1.275, -1.989, -11.8], [-3.793, -0.546, -11.799], [-3.793, -6.303, -11.794], [-3.794, -9.183, -11.794], [-3.794, -3.424, -11.793], [-1.254, -5.022, -8.948], [-6.29, -7.578, -8.947], [-1.259, -2.524, -8.942], [-3.77, -7.57, -8.938], [-3.778, -10.048, -8.939], [-6.289, -10.068, -8.938], [-3.775, -5.021, -8.943], [-3.77, -2.532, -8.94], [-1.257, -4.584, -7.935], [-1.256, -2.967, -7.934], [-3.773, -8.004, -7.93], [-6.29, -8.009, -7.931], [-3.776, -9.618, -7.928], [-6.292, -9.624, -7.932], [-3.772, -4.589, -7.935], [-3.776, -2.971, -7.934], [-2.514, -4.943, -7.124], [-5.032, -7.647, -7.127], [-5.033, -2.609, -7.124], [-5.034, -4.946, -7.13], [-2.516, -2.608, -7.128], [-2.513, -7.643, -7.129], [-5.036, -9.979, -7.122], [-2.515, -9.98, -7.126], [-5.034, -6.296, -6.313], [-5.036, -1.257, -6.314], [-2.513, -6.296, -6.312], [-2.519, -1.26, -6.314], [-5.035, -3.776, -6.14], [-2.513, -3.772, -6.139], [-5.033, -8.811, -6.136], [-2.512, -8.813, -6.142], [-3.778, -1.261, -5.388], [-3.774, -6.299, -5.39], [-6.291, -6.295, -5.386], [-1.258, -1.262, -5.389], [-1.258, -3.78, -5.286], [-3.772, -8.816, -5.289], [-3.773, -3.78, -5.288], [-6.292, -8.812, -5.286], [-3.775, -5.052, -4.45], [-3.779, -2.509, -4.448], [-1.259, -2.511, -4.447], [-1.259, -5.048, -4.448], [-1.258, -0.014, -4.446], [-3.777, -0.013, -4.447], [-6.294, -7.541, -4.447], [-3.776, -7.544, -4.448], [-5.036, -10.071, -3.561], [-5.036, -7.553, -3.561], [-5.036, -5.036, -3.561], [-2.518, -10.071, -3.561], [-2.518, -7.553, -3.561], [-2.518, -5.036, -3.561], [-2.518, -2.518, -3.561], [-5.036, -2.518, -3.561], [-5.036, -8.812, -2.67], [-5.036, -6.294, -2.67], [-5.036, -3.777, -2.67], [-2.518, -8.812, -2.67], [-2.518, -6.294, -2.67], [-2.518, -3.777, -2.67], [-2.518, -1.259, -2.67], [-5.036, -1.259, -2.67], [-1.259, -1.259, -1.78], [-3.777, -8.812, -1.78], [-3.777, -6.294, -1.78], [-3.777, -1.259, -1.78], [-6.294, -8.812, -1.78], [-6.294, -6.294, -1.78], [-1.259, -3.777, -1.78], [-3.777, -3.777, -1.78], [-3.777, -10.071, -0.89], [-3.777, -7.553, -0.89], [-3.777, -5.036, -0.89], [-3.777, 0.0, -0.89], [-6.294, -7.553, -0.89], [-6.294, -5.036, -0.89], [-1.259, -2.518, -0.89], [-3.777, -2.518, -0.89], [-5.036, -2.518, 0.0], [-2.518, -10.071, 0.0], [-2.518, -7.553, 0.0], [-2.518, -2.518, 0.0], [-5.036, -10.071, 0.0], [-5.036, -7.553, 0.0], [-5.036, -5.036, 0.0], [-2.518, -5.036, 0.0], [-5.036, -1.259, 0.89], [-2.518, -8.812, 0.89], [-2.518, -6.294, 0.89], [-2.518, -1.259, 0.89], [-5.036, -8.812, 0.89], [-5.036, -6.294, 0.89], [-5.036, -3.777, 0.89], [-2.518, -3.777, 0.89], [-3.777, -3.777, 1.78], [-3.777, -1.259, 1.78], [-6.294, -8.812, 1.78], [-1.259, -3.777, 1.78], [-1.259, -1.259, 1.78], [-3.777, -8.812, 1.78], [-3.777, -6.294, 1.78], [-6.294, -6.294, 1.78], [-3.777, -2.518, 2.67], [-6.294, -10.071, 2.67], [-6.294, -7.553, 2.67], [-1.259, -2.518, 2.67], [-3.777, -10.071, 2.67], [-3.777, -7.553, 2.67], [-3.777, -5.036, 2.67], [-1.259, -5.036, 2.67], [-2.518, -5.036, 3.561], [-2.518, -2.518, 3.561], [-5.036, -10.071, 3.561], [-5.036, -5.036, 3.561], [-5.036, -2.518, 3.561], [-2.518, -10.071, 3.561], [-2.518, -7.553, 3.561], [-5.036, -7.553, 3.561], [-2.513, -8.825, 4.447], [-5.028, -8.826, 4.447], [-5.032, -6.282, 4.446], [-2.515, -1.245, 4.452], [-2.517, -6.281, 4.445], [-5.034, -1.246, 4.449], [-5.032, -3.788, 4.452], [-2.515, -3.79, 4.445], [-3.776, -1.246, 5.339], [-1.255, -1.248, 5.338], [-6.288, -8.83, 5.338], [-3.773, -6.282, 5.334], [-3.77, -8.832, 5.337], [-6.294, -6.277, 5.331], [-3.771, -3.79, 5.336], [-1.259, -3.79, 5.334], [-3.777, -7.556, 6.17], [-3.776, -2.521, 6.179], [-1.257, -2.521, 6.177], [-6.296, -7.549, 6.172], [-3.771, -0.003, 6.284], [-3.774, -10.074, 6.281], [-1.255, -5.032, 6.278], [-3.769, -5.037, 6.28], [-5.035, -7.553, 7.021], [-5.036, -2.518, 7.03], [-2.523, -7.553, 7.027], [-2.517, -2.52, 7.032], [-7.55, -10.073, 7.206], [-2.51, -0.002, 7.207], [-5.027, -5.036, 7.205], [-2.511, -5.035, 7.207], [-2.516, -8.72, 8.015], [-5.026, -3.685, 8.018], [-2.514, -1.351, 8.019], [-5.029, -8.718, 8.011], [-5.026, -6.39, 8.016], [-5.03, -1.353, 8.018], [-2.512, -6.386, 8.017], [-2.513, -3.684, 8.023], [-6.289, -8.356, 8.813], [-6.287, -6.747, 8.818], [-3.772, -1.706, 8.829], [-1.25, -3.331, 8.822], [-1.253, -1.72, 8.82], [-3.774, -8.368, 8.822], [-3.767, -6.755, 8.828], [-3.77, -3.319, 8.83], [-6.288, -6.311, 9.826], [-1.253, -3.762, 9.833], [-3.769, -1.264, 9.838], [-6.291, -8.785, 9.826], [-1.254, -1.287, 9.832], [-3.772, -8.802, 9.836], [-3.766, -6.322, 9.846], [-3.765, -3.745, 9.85], [-1.243, -2.139, 12.623], [-6.279, -7.897, 12.625], [-1.244, -5.018, 12.627], [-3.764, -0.704, 12.63], [-3.763, -9.331, 12.63], [-3.764, -3.588, 12.633], [-3.763, -6.449, 12.634], [-2.084, -0.701, 13.709], [-7.12, -9.333, 13.71], [-2.084, -3.576, 13.71], [-2.084, -6.456, 13.711], [-4.604, -2.141, 13.71], [-4.604, -7.892, 13.711], [-4.603, -5.017, 13.719], [-2.923, -2.138, 14.84], [-0.406, -0.7, 14.841], [-5.441, -9.333, 14.841], [-2.923, -7.895, 14.841], [-5.442, -3.577, 14.842], [-5.442, -6.456, 14.843], [-2.92, -5.016, 14.844], [-3.768, -3.577, 17.011], [-1.251, -2.139, 17.011], [-3.768, -0.7, 17.011], [-3.768, -6.456, 17.012], [-1.25, -5.016, 17.012], [-3.768, -9.333, 17.011], [-6.286, -7.894, 17.012], [-5.443, -3.578, 19.182], [-2.925, -2.139, 19.182], [-0.407, -0.701, 19.182], [-5.443, -6.456, 19.182], [-2.925, -5.017, 19.182], [-5.443, -9.333, 19.182], [-2.925, -7.894, 19.182], [-4.602, -5.015, 20.304], [-2.084, -3.577, 20.304], [-4.602, -2.138, 20.305], [-4.602, -7.893, 20.304], [-2.084, -6.454, 20.304], [-2.084, -0.699, 20.305], [-7.12, -9.332, 20.304], [-3.76, -3.577, 21.429], [-1.242, -2.138, 21.429], [-3.76, -0.699, 21.429], [-3.76, -6.454, 21.429], [-6.278, -5.015, 21.429], [-3.76, -9.331, 21.429], [-6.278, -7.892, 21.429], [-5.434, -3.578, 23.596], [-2.917, -2.139, 23.595], [-0.399, -0.7, 23.596], [-5.434, -6.455, 23.596], [-2.916, -5.016, 23.596], [-5.434, -9.332, 23.596], [-2.917, -7.894, 23.596]]}, "structure_relaxed_in_r2scan": {"lattice_angstrom": [[-5.035, 0.0, 0.0], [-2.518, -10.071, 0.0], [0.889, 4.164, 40.022]], "species": ["V", "V", "V", "V", "V", "V", "V", "C", "C", "C", "C", "C", "C", "C", "V", "V", "V", "V", "V", "V", "V", "H", "H", "H", "H", "H", "H", "H", "H", "C", "C", "C", "C", "C", "C", "C", "C", "C", "C", "C", "C", "C", "C", "C", "C", "C", "C", "C", "C", "C", "C", "C", "C", "C", "C", "C", "C", "C", "C", "C", "C", "C", "C", "C", "C", "C", "C", "C", "C", "C", "C", "C", "C", "C", "C", "C", "C", "C", "C", "C", "C", "C", "C", "C", "C", "C", "C", "C", "C", "C", "C", "C", "C", "C", "C", "C", "C", "C", "C", "C", "C", "C", "C", "C", "C", "C", "C", "C", "C", "C", "C", "C", "C", "C", "C", "C", "C", "C", "C", "C", "C", "C", "C", "C", "C", "C", "C", "C", "C", "C", "C", "C", "C", "C", "C", "C", "C", "C", "C", "C", "C", "C", "C", "C", "C", "C", "C", "C", "C", "C", "C", "C", "C", "C", "C", "C", "C", "C", "C", "C", "C", "C", "C", "C", "C", "C", "C", "C", "C", "C", "C", "C", "C", "C", "C", "C", "C", "C", "C", "C", "C", "C", "C", "C", "C", "C", "C", "C", "C", "H", "H", "H", "H", "H", "H", "H", "H", "V", "V", "V", "V", "V", "V", "V", "C", "C", "C", "C", "C", "C", "C", "V", "V", "V", "V", "V", "V", "V", "Al", "Al", "Al", "Al", "Al", "Al", "Al", "V", "V", "V", "V", "V", "V", "V", "C", "C", "C", "C", "C", "C", "C", "V", "V", "V", "V", "V", "V", "V", "Al", "Al", "Al", "Al", "Al", "Al", "Al"], "cartesian_positions_angstrom": [[-2.122, -6.305, -14.187], [-4.639, -4.865, -14.187], [-4.639, -7.744, -14.187], [-2.122, -0.55, -14.187], [-2.122, -3.428, -14.187], [-4.64, -1.988, -14.187], [-7.157, -9.181, -14.187], [-5.484, -6.303, -13.048], [-5.482, -3.426, -13.043], [-2.965, -4.864, -13.042], [-5.482, -9.18, -13.043], [-2.965, -1.987, -13.046], [-0.448, -0.549, -13.046], [-2.965, -7.742, -13.042], [-1.29, -4.866, -12.004], [-6.326, -7.739, -12.004], [-1.293, -1.987, -12.006], [-3.81, -0.547, -12.006], [-3.813, -6.302, -12.008], [-3.808, -9.183, -12.005], [-3.809, -3.422, -12.005], [-1.26, -5.016, -8.945], [-6.298, -7.569, -8.953], [-1.26, -2.533, -8.95], [-3.777, -7.579, -8.95], [-3.778, -10.054, -8.95], [-6.292, -10.05, -8.948], [-3.777, -5.01, -8.946], [-3.777, -2.534, -8.952], [-1.26, -4.583, -7.937], [-1.258, -2.962, -7.941], [-3.775, -8.004, -7.94], [-6.298, -8.002, -7.944], [-3.777, -9.624, -7.941], [-6.293, -9.622, -7.938], [-3.775, -4.586, -7.936], [-3.778, -2.964, -7.944], [-2.518, -4.943, -7.126], [-5.037, -7.65, -7.135], [-5.035, -2.609, -7.13], [-5.036, -4.946, -7.132], [-2.519, -2.608, -7.135], [-2.519, -7.642, -7.13], [-5.035, -9.985, -7.131], [-2.518, -9.981, -7.132], [-5.035, -6.299, -6.326], [-5.035, -1.258, -6.322], [-2.518, -6.294, -6.317], [-2.518, -1.262, -6.32], [-5.036, -3.779, -6.143], [-2.518, -3.772, -6.141], [-5.037, -8.817, -6.144], [-2.517, -8.812, -6.144], [-3.777, -1.259, -5.393], [-3.78, -6.296, -5.393], [-6.29, -6.291, -5.394], [-1.258, -1.26, -5.394], [-1.259, -3.776, -5.292], [-3.777, -8.814, -5.295], [-3.777, -3.778, -5.292], [-6.295, -8.809, -5.292], [-3.776, -5.047, -4.451], [-3.777, -2.509, -4.45], [-1.259, -2.508, -4.45], [-1.259, -5.044, -4.45], [-1.259, -0.011, -4.451], [-3.776, -0.008, -4.452], [-6.294, -7.54, -4.452], [-3.776, -7.546, -4.452], [-5.036, -10.071, -3.561], [-5.036, -7.553, -3.561], [-5.036, -5.036, -3.561], [-2.518, -10.071, -3.561], [-2.518, -7.553, -3.561], [-2.518, -5.036, -3.561], [-2.518, -2.518, -3.561], [-5.036, -2.518, -3.561], [-5.036, -8.812, -2.67], [-5.036, -6.294, -2.67], [-5.036, -3.777, -2.67], [-2.518, -8.812, -2.67], [-2.518, -6.294, -2.67], [-2.518, -3.777, -2.67], [-2.518, -1.259, -2.67], [-5.036, -1.259, -2.67], [-1.259, -1.259, -1.78], [-3.777, -8.812, -1.78], [-3.777, -6.294, -1.78], [-3.777, -1.259, -1.78], [-6.294, -8.812, -1.78], [-6.294, -6.294, -1.78], [-1.259, -3.777, -1.78], [-3.777, -3.777, -1.78], [-3.777, -10.071, -0.89], [-3.777, -7.553, -0.89], [-3.777, -5.036, -0.89], [-3.777, 0.0, -0.89], [-6.294, -7.553, -0.89], [-6.294, -5.036, -0.89], [-1.259, -2.518, -0.89], [-3.777, -2.518, -0.89], [-5.036, -2.518, 0.0], [-2.518, -10.071, 0.0], [-2.518, -7.553, 0.0], [-2.518, -2.518, 0.0], [-5.036, -10.071, 0.0], [-5.036, -7.553, 0.0], [-5.036, -5.036, 0.0], [-2.518, -5.036, 0.0], [-5.036, -1.259, 0.89], [-2.518, -8.812, 0.89], [-2.518, -6.294, 0.89], [-2.518, -1.259, 0.89], [-5.036, -8.812, 0.89], [-5.036, -6.294, 0.89], [-5.036, -3.777, 0.89], [-2.518, -3.777, 0.89], [-3.777, -3.777, 1.78], [-3.777, -1.259, 1.78], [-6.294, -8.812, 1.78], [-1.259, -3.777, 1.78], [-1.259, -1.259, 1.78], [-3.777, -8.812, 1.78], [-3.777, -6.294, 1.78], [-6.294, -6.294, 1.78], [-3.777, -2.518, 2.67], [-6.294, -10.071, 2.67], [-6.294, -7.553, 2.67], [-1.259, -2.518, 2.67], [-3.777, -10.071, 2.67], [-3.777, -7.553, 2.67], [-3.777, -5.036, 2.67], [-1.259, -5.036, 2.67], [-2.518, -5.036, 3.561], [-2.518, -2.518, 3.561], [-5.036, -10.071, 3.561], [-5.036, -5.036, 3.561], [-5.036, -2.518, 3.561], [-2.518, -10.071, 3.561], [-2.518, -7.553, 3.561], [-5.036, -7.553, 3.561], [-2.517, -8.826, 4.452], [-5.035, -8.826, 4.451], [-5.035, -6.281, 4.451], [-2.516, -1.245, 4.452], [-2.516, -6.281, 4.452], [-5.034, -1.245, 4.451], [-5.034, -3.79, 4.451], [-2.519, -3.79, 4.451], [-3.775, -1.242, 5.341], [-1.257, -1.245, 5.341], [-6.293, -8.827, 5.341], [-3.776, -6.283, 5.34], [-3.776, -8.824, 5.341], [-6.293, -6.281, 5.341], [-3.777, -3.793, 5.343], [-1.258, -3.791, 5.338], [-3.775, -7.553, 6.182], [-3.776, -2.517, 6.176], [-1.256, -2.52, 6.178], [-6.291, -7.554, 6.178], [-3.777, 0.001, 6.287], [-3.774, -10.07, 6.285], [-1.259, -5.034, 6.284], [-3.777, -5.039, 6.286], [-5.034, -7.553, 7.032], [-5.034, -2.52, 7.029], [-2.515, -7.552, 7.031], [-2.517, -2.518, 7.028], [-7.553, -10.073, 7.215], [-2.515, -0.002, 7.21], [-5.036, -5.036, 7.211], [-2.517, -5.036, 7.211], [-2.518, -8.721, 8.02], [-5.036, -3.688, 8.019], [-2.518, -1.35, 8.02], [-5.033, -8.723, 8.02], [-5.033, -6.383, 8.022], [-5.033, -1.352, 8.021], [-2.518, -6.384, 8.023], [-2.515, -3.686, 8.02], [-6.294, -8.358, 8.825], [-6.293, -6.739, 8.828], [-3.775, -1.708, 8.831], [-1.257, -3.329, 8.829], [-1.258, -1.71, 8.828], [-3.776, -8.364, 8.829], [-3.776, -6.745, 8.834], [-3.776, -3.326, 8.827], [-6.292, -6.314, 9.838], [-1.257, -3.753, 9.84], [-3.775, -1.28, 9.842], [-6.292, -8.787, 9.834], [-1.258, -1.279, 9.838], [-3.777, -8.792, 9.84], [-3.777, -6.309, 9.843], [-3.776, -3.762, 9.836], [-1.236, -2.136, 12.782], [-6.271, -7.898, 12.782], [-1.231, -5.017, 12.784], [-3.751, -0.702, 12.783], [-3.751, -9.333, 12.783], [-3.754, -3.582, 12.78], [-3.754, -6.453, 12.78], [-2.079, -0.7, 13.823], [-7.114, -9.333, 13.823], [-2.08, -3.578, 13.819], [-2.08, -6.456, 13.818], [-4.598, -2.14, 13.82], [-4.598, -7.894, 13.82], [-4.596, -5.017, 13.825], [-2.923, -2.139, 14.963], [-0.405, -0.699, 14.964], [-5.44, -9.331, 14.964], [-2.923, -7.892, 14.963], [-5.441, -3.576, 14.963], [-5.441, -6.455, 14.963], [-2.922, -5.015, 14.963], [-3.769, -3.577, 17.133], [-1.251, -2.139, 17.134], [-3.769, -0.7, 17.134], [-3.769, -6.455, 17.133], [-1.252, -5.016, 17.133], [-3.769, -9.332, 17.133], [-6.287, -7.893, 17.134], [-5.441, -3.577, 19.28], [-2.923, -2.139, 19.28], [-0.405, -0.7, 19.28], [-5.441, -6.455, 19.28], [-2.923, -5.016, 19.28], [-5.441, -9.332, 19.28], [-2.923, -7.893, 19.28], [-4.596, -5.017, 20.398], [-2.078, -3.578, 20.398], [-4.596, -2.139, 20.398], [-4.596, -7.894, 20.398], [-2.078, -6.456, 20.398], [-2.078, -0.701, 20.398], [-7.114, -9.333, 20.398], [-3.751, -3.579, 21.516], [-1.233, -2.14, 21.516], [-3.751, -0.702, 21.516], [-3.751, -6.456, 21.516], [-6.268, -5.018, 21.516], [-3.751, -9.334, 21.516], [-6.268, -7.895, 21.516], [-5.422, -3.579, 23.663], [-2.904, -2.14, 23.663], [-0.387, -0.701, 23.663], [-5.422, -6.456, 23.663], [-2.905, -5.018, 23.663], [-5.422, -9.334, 23.663], [-2.905, -7.895, 23.663]]}}], "notes_on_the_results": {"notes": ["at hole barriers under 0.59 eV the Fermi level is inside r²SCAN's own valence band, whose holes may hold the barrier up", "the search could add or remove atoms at the chemical potentials given, as if from a reservoir, and the interface energy includes what that gained; had the two crystals been their only source, with pure elements left over, the same cells would give 3.68 J/m², or less if those elements reacted in turn"]}, "run_times": ["structure search with the learned potential PET-MAD, 2 runs (187 to 253 atoms): 1,319 to 1,640 s each on 16 vCPUs (AMD EPYC).", "r²SCAN relaxation in our DFT code (253 atoms): 1,240 s on 16 vCPUs (AMD EPYC).", "r²SCAN single point in our DFT code (253 atoms): 1,473 s on 16 vCPUs (AMD EPYC)."]}